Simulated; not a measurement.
{"formula": "Y3Co2Sn7", "space_group": "Cmmm", "property": "relaxed structure and formation energy", "method": {"name": "r²SCAN", "program": "dft", "known_error": "On alloys and other crystals with few anions or none in our tests, it missed measured formation enthalpies by 0.05 eV per atom and volumes by 1.5% on average. Its competing phases and elements may have used any of our builds. Put on one zero, their energies agreed within 0.13 meV per atom in nine of ten, but about one magnetic run in fifty ended in another state."}, "notes": ["A learned potential took the relaxation's first steps, and DFT finished it. No distortion of lower symmetry was looked for, except any that an order of spins or orbitals brings, so the crystal may be unstable against one.", "The values with spin–orbit coupling rest on a further run, with no atom moved. All the others leave it out.", "The hull is built from a list of measured and predicted phases of these elements, in the same method. Most of those were relaxed by a learned potential and then loosely by DFT, which in a few left the potential's cell as it was.", "In our tests the cohesive energies of 22 transition metals missed by 0.4 eV per atom on average, and a compound carries its elements' errors in proportion.", "The states at the Fermi level are averaged over about 0.1 eV.", "A label such as Y1 counts that element's sites, in the structure's order.", "The formation energy is relative to hcp Y (ferromagnetic in r²SCAN, unlike the real metal; the moments lower that metal by about 40 meV per Y atom), ferromagnetic fcc Co (lower in r²SCAN than its usual form) and grey Sn.", "Our list of phases has no other structure of this formula, so none was compared.", "r²SCAN puts the magnetic metals Cr, Fe and Co too low in energy beside many of their compounds, so one that has been made can seem unstable, most of all where that element is among its competing phases. In our tests, the formation energies of CoSb, Co₂P, Zr₂Co, HfCo₂, FeGe, FeSi and Cr₃Si lay about 0.1 to 0.2 eV per atom above measured ones, but those of Pt's alloys with Cr or Fe (CrPt₃, FePt, FePt₃ and Fe₃Pt) lay about as far below. r²SCAN puts grey tin, the reference for Sn, about 0.1 eV per atom too far below white tin, the metal (against the real difference in Mehl et al., arXiv:2010.07168). So a metal's formation energy can be about 0.1 eV too high for each Sn atom, as our fit to measured intermetallics also finds, with a wide scatter. That changes its energy above the hull only where elemental Sn is a competing phase."], "structure": {"cell": {"a": 4.545, "b": 27.072, "c": 4.476}, "sites": [["Y", "2a", 0, 0, 0], ["Y", "4j", 0, 0.3153, 0.5], ["Co", "4i", 0, 0.1282, 0], ["Sn", "2c", 0.5, 0, 0.5], ["Sn", "4i", 0, 0.2178, 0], ["Sn", "4i", 0, 0.4085, 0], ["Sn", "4j", 0, 0.09, 0.5]], "relaxed_in": "r²SCAN", "before_relaxation": {"source": "a calculated one from the Alexandria database", "space_group": "Cmmm", "cell": {"a": 4.563, "b": 27.197, "c": 4.517}, "sites": [["Y", "2a", 0, 0, 0], ["Y", "4j", 0, 0.3151, 0.5], ["Co", "4i", 0, 0.1281, 0], ["Sn", "2c", 0.5, 0, 0.5], ["Sn", "4i", 0, 0.2177, 0], ["Sn", "4i", 0, 0.4094, 0], ["Sn", "4j", 0, 0.0897, 0.5]]}}, "values": {"formation_energy_eV_per_atom": -0.414, "energy_above_hull_meV_per_atom": 66, "cohesive_energy_eV_per_atom": 4.13, "band_gap_eV": 0.0, "states_at_fermi_level_per_eV_per_atom": 0.54, "unenhanced_sommerfeld_coefficient_mJ_per_K2_per_mol_of_atoms": 1.27, "density_g_per_cm3": 7.33, "volume_Å3_per_atom": 22.95, "magnetic_order": "none", "formation_energy_with_spin_orbit_eV_per_atom": -0.415, "band_gap_with_spin_orbit_eV": 0.0, "states_at_fermi_level_with_spin_orbit_per_eV_per_atom": 0.54, "dimensions_of_bonding": 3, "is_polar": false, "nearest_neighbours_Å": {"Co–Sn": 2.43, "Y–Sn": 3.19}, "neighbours": {"Y1": "12 Sn (4 at 3.19, 4 at 3.31 and 4 at 3.36 Å) and 2 Co at 3.47 Å", "Y2": "10 Sn at 3.31 to 3.46 Å and 4 Co at 3.54 Å", "Co": "5 Sn (1 at 2.43, 2 at 2.47 and 2 at 2.48 Å) and 5 Y (1 at 3.47 and 4 at 3.54 Å)", "Sn1": "4 Y at 3.19 Å and 8 Sn (4 at 3.33 and 4 at 3.34 Å) [cuboctahedron]", "Sn2": "1 Co at 2.43 Å, 2 Sn at 2.86 Å and 6 Y (4 at 3.31 and 2 at 3.46 Å)", "Sn3 and Sn4": "2 Co at 2.47 to 2.48 Å (130 to 133° apart), 6 Sn at 3.19 to 3.34 Å and 4 Y at 3.31 to 3.43 Å"}, "lowest_mixture_of_other_formulas": [{"formula": "Y2Sn5", "space_group": "Pmmn", "share_of_atoms": 0.583, "formation_energy_eV_per_atom": -0.549, "structure_is_by_analogy": true}, {"formula": "YSn2", "space_group": "Cmcm", "share_of_atoms": 0.25, "formation_energy_eV_per_atom": -0.639, "structure_is_from": "the Materials Project"}, {"formula": "Co", "share_of_atoms": 0.167}], "energy_above_that_mixture_meV_per_atom": 66}, "notes_on_the_results": {"notes": ["The relaxed crystal is itself among the listed phases, one built by analogy with a form of La₃Co₂Sn₇.", "Weak moments appear on a coarse mesh of k-points, but not on the finest."]}, "run_times": {"relaxation_and_ground_state": ["The learned potential PET-OMat, first guess at the structure, which DFT may not use (12 atoms): 7 s on 4 vCPUs (AMD EPYC).", "r²SCAN single point, 8 runs (12 atoms): from 13 s (120 k-points, light settings) to 44 s (120 k-points, spin-polarised, light settings) on 4 vCPUs (Intel Xeon), summing to 3.5 min.", "r²SCAN single point, 11 runs (spin-polarised): from 14 s (12 atoms, 160 k-points, light settings) to 57 s (24 atoms, 98 k-points, light settings) on 16 vCPUs, summing to 6.3 min.", "r²SCAN relaxation (12 atoms, 144 k-points, spin-polarised, 6 steps): 94 s on 16 vCPUs (Intel Xeon).", "r²SCAN single point with band energies (12 atoms, 144 k-points, bands at 146 k-points): 28 s on 16 vCPUs (Intel Xeon).", "r²SCAN single point with density of states (12 atoms, 100 k-points, 800-point k-mesh for the density of states): 19 s on 16 vCPUs (Intel Xeon).", "r²SCAN+SOC single point with density of states (12 atoms, 100 k-points, 800-point k-mesh for the density of states): 77 s on 16 vCPUs (Intel Xeon).", "Together these used 2.9 vCPU-hours."]}}